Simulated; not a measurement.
{"formula": "Gd3CI3", "space_group": "P2_1/m", "property": "magnetic ordering temperature, exchange couplings and magnons", "method": {"name": "r²SCAN+rVV10 fit to collinear orders' energies, with a classical Monte Carlo", "program": "The DFT code and UppASD 6.0.2", "known_error": "Our tests had too few crystals with such spins to give its error."}, "notes": ["These values belong to the calculated collinear order, which may well not be the real one, and another order would have others.", "The couplings are from the energies of collinear orders, with the relaxed crystal held. 32 runs were made, in cells of up to 28 atoms. The k-meshes have 24 to 48 points.", "The model leaves out anisotropy, which can hold a collinear order against a small gain.", "The Curie–Weiss temperature is much rougher than an ordering temperature, and can have the wrong sign where couplings compete.", "A coupling's neighbours are the number of such pairs that an atom of its first site has, on average.", "With the same couplings, quantum spins S would have mean-field and Curie–Weiss temperatures (S + 1)/S times as large as these classical ones.", "The model leaves out the spins' dipolar energy, which matters where they order at a few kelvin.", "An element's sites are numbered as they come in the structure.", "The values leave out spin–orbit coupling.", "The remaining notes are on the crystal's structure and ground state.", "r²SCAN+rVV10 can choose the wrong magnetic order, or give one to a crystal that really has none."], "caution": "Some of these results are doubtful; see the notes after them.", "values": {"neel_temperature_K": null, "mean_field_temperature_K": null, "curie_weiss_temperature_K": -71, "model_keeps_the_order": false, "magnon_bandwidth_meV": null, "mean_spins_with_what_they_induce_μB": {"Gd1": 7.2, "Gd2": 7.4, "Gd3": 7.2}, "chief_couplings": [{"pair": "Gd1–Gd3", "distance_Å": 3.29, "neighbours": 1, "spins": "parallel", "J_meV": 6.8}, {"pair": "Gd1–Gd3", "distance_Å": 3.67, "neighbours": 2, "spins": "opposed", "J_meV": -1.8}, {"pair": "Gd1–Gd3", "distance_Å": 5.12, "neighbours": 2, "spins": "parallel", "J_meV": -1.2}, {"pair": "Gd1–Gd1", "distance_Å": 3.42, "neighbours": 2, "spins": "opposed", "J_meV": 2.0}, {"pair": "Gd1–Gd1", "distance_Å": 3.93, "neighbours": 2, "spins": "parallel", "J_meV": -4.9}, {"pair": "Gd2–Gd3", "distance_Å": 3.52, "neighbours": 2, "spins": "parallel", "J_meV": 2.0}, {"pair": "Gd2–Gd3", "distance_Å": 6.17, "neighbours": 1, "spins": "opposed", "J_meV": -3.2}, {"pair": "Gd2–Gd3", "distance_Å": 7.31, "neighbours": 2, "spins": "opposed", "J_meV": -3.0}, {"pair": "Gd1–Gd2", "distance_Å": 3.65, "neighbours": 2, "spins": "parallel", "J_meV": -5.8}, {"pair": "Gd1–Gd2", "distance_Å": 4.96, "neighbours": 1, "spins": "opposed", "J_meV": 0.6}, {"pair": "Gd1–Gd2", "distance_Å": 6.32, "neighbours": 2, "spins": "opposed", "J_meV": -4.9}, {"pair": "Gd2–Gd2", "distance_Å": 3.93, "neighbours": 2, "spins": "parallel", "J_meV": 16.4}, {"pair": "Gd2–Gd2", "distance_Å": 5.13, "neighbours": 2, "spins": "opposed", "J_meV": -13.5}, {"pair": "Gd3–Gd3", "distance_Å": 3.93, "neighbours": 2, "spins": "parallel", "J_meV": 3.7}, {"pair": "Gd3–Gd3", "distance_Å": 4.97, "neighbours": 2, "spins": "opposed", "J_meV": 12.7}, {"pair": "Gd3–Gd3", "distance_Å": 6.07, "neighbours": 2, "spins": "opposed", "J_meV": -18.5}]}, "structure": {"cell": {"a": 8.653, "b": 3.926, "c": 11.819, "beta": 92.12}, "sites": [["Gd", "2e", 0.0837, 0.25, 0.4009], ["Gd", "2e", 0.1138, 0.25, 0.8206], ["Gd", "2e", 0.7034, 0.25, 0.3826], ["C", "2e", 0.1173, 0.25, 0.6173], ["I", "2e", 0.1481, 0.25, 0.1225], ["I", "2e", 0.6157, 0.25, 0.6345], ["I", "2e", 0.6173, 0.25, 0.1238]], "relaxed_in": "r²SCAN+rVV10", "starting_structure": "a calculated one from the Materials Project"}, "ground_state": {"method": "r²SCAN+rVV10", "program": "dft", "energy_above_hull_meV_per_atom": 0, "magnetic_order": "antiferromagnetic"}, "notes_on_the_results": {"notes": ["They are fitted to E = −Σ J e·e over pairs of unit vectors, so a positive J favours parallel spins. There are 20 couplings, out to 7.4 Å, which take in those of longer bonds. Of the couplings, 4 are too small to tell from none, and taken as none. The fit has no separate term for 4 bonds within that reach, the shortest at 6.52 Å, so their couplings are either missing or taken in by others. The fit misses the energies by 0.43 meV per spin, where those energies span 28 meV per spin. So large a misfit could hide weak couplings that matter, so the results are rough.", "All of one atom's couplings add up to: Gd1 −8.22, Gd2 +70.5, Gd3 +40.1 meV. In such a sum each counts as positive where it favours this order. In the model, parallel spins lie 26 meV per spin above this order, with the structure held.", "Cooled in UppASD, the model ends in a spiral or canted state, 12 meV per spin below this order. That gain is 41.4% of the cooled state's energy. In that state the Gd1–Gd2 pairs at 3.65 Å that are parallel in this order have a mean cosine of −0.68, and the Gd3–Gd3 pairs at 4.97 Å that are opposed in this order have a mean cosine of +1.00.", "In a classical Monte Carlo (UppASD) the cooled state orders at 193 K, against 306 K in mean field. Since that state isn't the collinear order that was calculated, neither of its temperatures is given as a value.", "The remaining notes are on the crystal's structure and ground state.", "Learned potentials relaxed some other structures of this formula and put them higher, and DFT didn't calculate them, so one may still be lower.", "In r²SCAN+rVV10, a gap as narrow as this crystal's is often half the real one, or less."]}, "run_times": {"this_property": ["r²SCAN+rVV10 single point, 32 runs (spin-polarised): from 16 s to 1.8 min (both of those: 28 atoms, 24 k-points) on 16 vCPUs (AMD EPYC), summing to 19 min.", "UppASD, classical Heisenberg Monte Carlo temperature scan with the model's ground state (6 spins and 44 couplings per cell, supercells of some thousands of spins): 52 s on 16 vCPUs (AMD EPYC).", "Together these used 5.2 vCPU-hours."]}}